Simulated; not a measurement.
{"formula": "V4W3Rh", "space_group": "Pmmm", "property": "plasma frequency and Fermi velocity", "method": {"name": "r²SCAN", "program": "The DFT code and BoltzTraP2 26.3.1", "known_error": "In our tests on 28 metals, its plasma frequencies missed the measured ones by 13% in the median and were mostly too high, most of all in the magnets Fe and FeSn, at 1.7 and 2.6 times the measured."}, "notes": ["BoltzTraP2 interpolated the bands from 2016 irreducible k-points. The sums over the Fermi surface are at 300 K, without spin–orbit coupling. The plasma frequency is Drude's, unscreened. All electrons are taken to have one mean free path λ, which isn't calculated. Correlations that make electrons heavier are left out."], "structure": {"cell": {"a": 3.053, "b": 4.324, "c": 8.602}, "sites": [["V", "1a", 0, 0, 0], ["V", "1c", 0, 0, 0.5], ["V", "2r", 0, 0.5, 0.2499], ["W", "1f", 0.5, 0.5, 0], ["W", "2s", 0.5, 0, 0.2543], ["Rh", "1h", 0.5, 0.5, 0.5]], "relaxed_in": "r²SCAN", "starting_structure": "a calculated one from the Alexandria database"}, "values": {"plasma_frequency_eV": 4.88, "rms_fermi_velocity_1e5_m_per_s": 4.51, "resistivity_times_mean_free_path_1e-16_ohm_m2": 10.5, "lowest_plasma_frequency_eV": 4.6, "highest_plasma_frequency_eV": 5.15, "resistivity_times_mean_free_path_along_best_axis_1e-16_ohm_m2": 9.25, "resistivity_times_mean_free_path_along_worst_axis_1e-16_ohm_m2": 11.4}, "ground_state": {"method": "r²SCAN", "program": "dft", "energy_above_hull_meV_per_atom": 51, "magnetic_order": "none"}, "notes_on_the_results": {"notes": ["The plasma frequency is 5.15 eV along a, 4.88 along c and 4.60 along b, with a root mean square of 4.88. On their own k-mesh, these sums have 0.64 states per eV and atom at the Fermi level.", "The resistivity times λ is 9.25 × 10⁻¹⁶ Ω m² along a, 11.1 along c and 11.4 along b, with a harmonic mean of 10.5."]}, "run_times": {"this_property": ["r²SCAN single point with band energies (8 atoms, 420 k-points, bands at 120 k-points): 16 s on 4 vCPUs (AMD EPYC).", "r²SCAN single point with band energies, 7 runs (8 atoms, 420 k-points): from 8 s (bands at 306 k-points) to 15 s (bands at 1,008 k-points) on 16 vCPUs (AMD EPYC), summing to 79 s.", "BoltzTraP2, band interpolation and Boltzmann transport, 4 runs (8 atoms): from 6 s (9 bands, 120 irreducible k-points) to 26 s (10 bands, 2,016 irreducible k-points) on 4 vCPUs (Intel Xeon), summing to 49 s.", "Together these used 25 vCPU-minutes."]}}